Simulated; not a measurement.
{"formula": "NbNiAu", "space_group": "C2/m", "property": "Bader charges", "method": {"name": "r²SCAN, with Bader's analysis of the density", "program": "our DFT code", "known_error": "In our tests on over 100 crystals, our DFT code's and VASP's mean charges of an element differed by 0.01 e in the median, and by about 0.3 e at most, in perchlorates, where our DFT code's match a calculation with all the electrons."}, "notes": ["A Bader charge is not an oxidation state: in a salt it's usually smaller, and in an alloy it also counts how the atoms share the space.", "Our own script averages the atoms' charges, and gives any maximum of the density on a bond between two like atoms of a non-metal or metalloid to those atoms.", "Electrons between the atoms, as in an electride, count as an atom's unless the density has a maximum there.", "The values leave out spin–orbit coupling."], "values": {"mean_charges_e": {"Nb": 1.15, "Ni": -0.45, "Au": -0.7}, "mean_basin_volumes_Å3": {"Nb": 13.7, "Ni": 12.9, "Au": 18.6}}, "structure": {"cell": {"a": 9.139, "b": 2.857, "c": 7.629, "beta": 114.87}, "sites": [["Nb", "4i", 0.0049, 0, 0.2799], ["Ni", "4i", 0.3292, 0, 0.4229], ["Au", "4i", 0.3316, 0, 0.905]], "relaxed_in": "r²SCAN", "starting_structure": "a calculated one from the Alexandria database"}, "ground_state": {"method": "r²SCAN", "program": "our DFT code", "energy_above_hull_meV_per_atom": 45, "magnetic_order": "none"}, "run_times": {"this_property": ["Our DFT code, r²SCAN single point with Bader charges (6 atoms, 972 k-points): 76 s on 4 vCPUs (Intel Xeon)."]}}